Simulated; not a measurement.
{"formula": "Ta2VSe2S4", "space_group": "Cm", "property": "electric field gradients and quadrupole couplings", "method": {"name": "r²SCAN+rVV10", "program": "dft", "known_error": "In our tests on 74 crystals, none a known magnet or with a U, 83 quadrupole couplings lay typically 10% from the measured ones, but small ones can be far off, and in four salts with nearly degenerate d orbitals Fe's Mössbauer splittings were mostly 1.6 to 3 times too large."}, "notes": ["The gradients are for atoms at rest. Vzz is the tensor's principal value of largest size. A coupling is the size of eQVzz/h, for the isotope's tabulated quadrupole moment Q (Stone, IAEA, INDC(NDS)-0833, 2021). A site's number counts its element's sites in the structure's order.", "Spin–orbit coupling is left out, which can move the gradients at and beside Ta. In our tests it moved some heavy elements' by next to nothing, and Bi's in Bi₂Se₃ by over half.", "The remaining notes are on the crystal's structure and ground state.", "Without a U, the gap in r²SCAN+rVV10 of a compound with moments on an open d shell can be several times too narrow.", "r²SCAN+rVV10 can choose the wrong magnetic order, or give one to a crystal that really has none."], "caution": "Some of these results are doubtful; see the notes after them.", "structure": {"cell": {"a": 5.779, "b": 10.02, "c": 6.564, "beta": 107.03}, "sites": [["Ta", "4b", 0, 0.1649, 0], ["V", "2a", 0.4948, 0, 0.0025], ["Se", "4b", 0.2522, 0.3353, 0.2703], ["S", "2a", 0.0881, 0, 0.7565], ["S", "2a", 0.2492, 0, 0.2441], ["S", "4b", 0.0836, 0.3358, 0.7646]], "relaxed_in": "r²SCAN+rVV10", "starting_structure": "a calculated one, made by putting other elements into a structure from the Materials Project or the Crystallography Open Database and relaxing it with the learned potential PET-OMat"}, "values": {"sites": {"Ta": {"Vzz_1e21_V_per_m2": -22.1, "asymmetry": 0.15, "isotope": "181Ta", "quadrupole_coupling_size_MHz": 1692, "highest_NQR_line_MHz": 362}, "V": {"Vzz_1e21_V_per_m2": -3.64, "asymmetry": 0.04, "isotope": "51V", "quadrupole_coupling_size_MHz": 4.58, "highest_NQR_line_MHz": 0.982}, "Se": {"Vzz_1e21_V_per_m2": -8.89, "asymmetry": 0.94}, "S1": {"Vzz_1e21_V_per_m2": -3.56, "asymmetry": 0.78, "isotope": "33S", "quadrupole_coupling_size_MHz": 5.98, "highest_NQR_line_MHz": 3.28}, "S2": {"Vzz_1e21_V_per_m2": -4.86, "asymmetry": 0.59, "isotope": "33S", "quadrupole_coupling_size_MHz": 8.16, "highest_NQR_line_MHz": 4.31}, "S3": {"Vzz_1e21_V_per_m2": -3.54, "asymmetry": 0.78, "isotope": "33S", "quadrupole_coupling_size_MHz": 5.94, "highest_NQR_line_MHz": 3.26}}}, "ground_state": {"method": "r²SCAN+rVV10", "program": "dft", "energy_above_hull_meV_per_atom": 30, "magnetic_order": "antiferromagnetic"}, "notes_on_the_results": {"notes": ["Among the atoms of V, Vzz lies along 2 different directions.", "By Löwdin's projections, V's d orbitals hold 3.80 electrons, and dxy + dx²−y² − (dxz + dyz)/2 − dz² is −0.07, with z along the axis of Vzz. These counts move charge from anions to cations, so they compare only between sites with like neighbours, and to about 0.03 electron. A positive imbalance makes Vzz more positive, but uneven p orbitals, which aren't counted, often outweigh it.", "The gradients are those of the magnetic state, whose order, uneven filling of the orbitals or slight distortion can give a site a gradient or an asymmetry that the structure's symmetry forbids. Where it makes a site's atoms differ, the largest is given. Vzz runs from −8.89 to +8.68 at Se and from −3.54 to −3.14 at S3. An NQR line leaves out the hyperfine field of that order, which would split it.", "Where the asymmetry is near 1, Vzz's sign and axis say little.", "The remaining notes are on the crystal's structure and ground state.", "The crystal's relaxation moved far from the starting structure.", "A non-collinear magnetic order, of which none was calculated, is likely to be lower."]}, "run_times": {"this_property": ["r²SCAN+rVV10 single point with electric field gradients (36 atoms, 72 k-points, spin-polarised): 2.7 min on 16 vCPUs (AMD EPYC).", "r²SCAN+rVV10 single point (36 atoms, 72 k-points, spin-polarised): 2.1 min on 16 vCPUs (AMD EPYC).", "Together these used 77 vCPU-minutes."]}}